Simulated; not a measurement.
{"material": "amorphous SiO₂/largely crystalline HfO₂ with an oxide layer of 75% Al and 25% Ti", "family": "dipole layers between amorphous silica and largely crystalline hafnia", "design": {"dopant": "Al", "codopant": "Ti", "share": 25}, "added_cations_1e14_per_cm2": {"Al": 5.44, "Ti": 1.81}, "method": "Learned potentials made this structure. NEP89 quenched the two films, and PET-MAD relaxed them, and then, with every mass set to 25 u, melted the middle of the stack at 5000 K, held it at 3200 K for 4.5 ps, cooled it to 1400 K in 9 ps and then to 100 K, and relaxed it. r²SCAN at 500 eV (PAW, Γ point, dipole correction) then relaxed it for up to 12 steps, towards 0.12 eV/Å. Atoms tagged 0 stayed where the potentials put them, and those tagged 2 moved as one body. The undoped stacks' and crystalline oxides' values were calculated beforehand in the DFT code, with the same PAW files. A threshold shift is the vacuum step of a blank, which is the same stack with a layer of HfO₂, less this stack's.", "check_against_measurements": "This method missed its check: for six elements, differences between mean shifts were 0.32 V off, where 0.25 was allowed and predicting no change gives 0.44. That supports a large change's direction, and not its size. The other quantities are unchecked. Measured with Al alone, in other stacks: +40 mV for each 10¹⁴/cm² (Suarez-Segovia et al., IEEE Electron Device Letters), and +0.12 V for 0.56 nm of its oxide (Zheng et al., IEEE Transactions on Electron Devices, 2022). Measured with Ti alone, in other stacks: about +0.25 V for 1 nm of its oxide (Maeng et al., Applied Physics Letters 96, 082905, 2010).", "limits": "There is no silicon channel, gate metal or fixed charge, and the layer was put at the interface by hand. The potentials have no explicit long-range electrostatics. PET-MAD's energies favour large dipoles more than r²SCAN's do, so it probably exaggerates differences between layers. The slab's free faces can set its gap. The melt's height is fixed by an assumed volume for each oxide, which the added thickness mostly repeats.", "note": "This is one small glass. Its step scatters from glass to glass by 0.6 to 1.2 V, depending on the layer, so only the mean of many is a prediction. A state's shares are as the DFT code divides it among the atoms, and another division would give other shares.", "zero_of_the_shifts": "The blank only adds HfO₂ to HfO₂, which should shift nothing, yet its vacuum step lies 0.26 ± 0.05 V from that of the stack with no layer, for an unknown cause. So the zero of these shifts is unsure by about that much, and those from the blank were mostly more negative than the measured ones.", "threshold_shift_of_all_cells_V": {"mean": 0.167, "standard_error": 0.069, "cells": 128, "mean_from_the_stack_with_no_layer": 0.431}, "r2SCAN": {"vacuum_step_hafnia_less_silica_eV": -0.693, "slab_gap_eV": 3.297, "highest_filled_state_shares": {"O": 0.95, "Si": 0.0, "Hf": 0.02, "Ti": 0.01, "Al": 0.03}, "lowest_empty_state_shares": {"O": 0.19, "Si": 0.01, "Hf": 0.02, "Ti": 0.77, "Al": 0.02}, "threshold_shift_V": -0.191, "largest_force_left_eV_per_angstrom": 0.06, "dopants": {"Al": {"effective_coordination_number": 4.39, "oxygen_bond_angstrom": 1.802, "share_of_its_oxygens_on_Si": 0.09, "share_of_its_oxygens_on_Hf": 0.73}, "Ti": {"effective_coordination_number": 3.9, "oxygen_bond_angstrom": 1.843, "share_of_its_oxygens_on_Si": 0.11, "share_of_its_oxygens_on_Hf": 0.56}}, "Si_O_Si_bridges": 44, "oxygens_on_one_Si": 8, "O_O_bonds": 0}, "structure_from_the_learned_potentials": {"cell_angstrom": [10.5, 10.5, 29.0], "elements": "O Si O O O O Si O O O Si O O Si O O Si Si Si O O Si O O O Si Si O Si O O O Si O O Si Si O O Si O Si O Si O O O O Si Si O O Si O O Si O O Si O O O O O O O Si O O O Si O O O Hf O O O O O Hf O O Hf O O Hf O O O Hf O O O Hf O O O Hf O Hf O O O O O O O O O O O Hf O O Hf Hf Hf O O Hf O O Hf Hf Hf Hf Hf Hf Hf O O O Hf Hf Hf O O O O O O Hf O Ti O O Al O O O O O O O Ti O O O Al Al Al Al O Al", "tags": "010010001011001101110100101100110100100110001000000100100001011101101111112212221112112212212112212111222112122222112122222121222111111121111212111111111111111111111", "positions_angstrom": [[7.891, 5.193, 6.639], [9.32, 1.969, 10.85], [6.822, 0.282, 8.368], [1.609, 0.13, 8.319], [1.917, 1.616, 10.589], [0.536, 1.276, 6.197], [8.693, 3.921, 7.303], [8.406, 7.182, 8.34], [8.27, 0.869, 17.909], [0.491, 7.145, 8.232], [8.914, 4.727, 10.37], [7.853, 1.814, 10.172], [2.058, 3.404, 5.689], [9.74, 7.282, 9.279], [9.839, 6.041, 10.347], [7.162, 9.18, 10.237], [4.563, 2.6, 8.577], [2.45, 7.618, 11.942], [3.671, 4.948, 11.813], [7.362, 4.917, 10.746], [5.439, 8.671, 8.072], [9.226, 4.006, 16.063], [3.94, 5.146, 5.55], [1.858, 6.798, 5.959], [3.39, 5.065, 10.197], [4.308, 0.776, 6.249], [6.285, 6.036, 11.146], [1.02, 7.902, 12.613], [6.03, 9.64, 9.222], [7.02, 7.79, 6.166], [5.953, 9.754, 12.4], [3.801, 0.87, 12.26], [7.302, 1.797, 8.635], [9.505, 8.453, 10.382], [4.41, 7.724, 5.804], [0.564, 7.515, 6.636], [8.132, 8.498, 11.313], [9.622, 7.086, 6.008], [4.414, 2.258, 5.5], [3.243, 2.129, 11.333], [10.482, 4.963, 16.131], [1.221, 1.483, 9.121], [6.127, 2.892, 8.675], [3.434, 6.524, 6.286], [5.244, 5.249, 12.117], [3.928, 3.719, 7.623], [5.436, 10.142, 5.891], [4.317, 1.161, 7.84], [8.194, 6.815, 6.76], [3.628, 3.622, 6.034], [8.135, 2.38, 7.351], [3.433, 8.898, 12.41], [0.884, 2.815, 6.618], [3.536, 6.479, 7.896], [10.181, 1.438, 9.566], [1.424, 10.497, 6.697], [8.848, 4.271, 8.863], [2.868, 0.084, 5.961], [5.616, 8.594, 6.455], [9.602, 3.547, 11.211], [0.703, 9.109, 6.378], [7.27, 7.179, 11.771], [3.164, 3.462, 12.251], [4.715, 9.998, 10.144], [10.112, 3.799, 6.53], [4.225, 2.464, 10.129], [3.754, 6.496, 9.502], [1.507, 2.741, 8.134], [5.337, 6.706, 9.967], [8.608, 9.093, 12.791], [4.523, 9.946, 11.742], [2.773, 7.559, 10.313], [4.728, 5.436, 18.044], [10.086, 0.823, 19.796], [10.096, 0.59, 21.971], [8.349, 9.974, 21.684], [2.512, 3.837, 17.094], [6.597, 9.652, 23.495], [8.348, 7.25, 21.492], [8.344, 2.001, 21.484], [9.676, 1.065, 14.216], [5.118, 3.896, 16.188], [7.003, 8.549, 15.454], [4.846, 8.505, 23.073], [10.082, 6.567, 19.731], [8.518, 3.541, 17.503], [1.345, 8.506, 23.076], [1.345, 4.728, 21.686], [3.136, 3.354, 19.558], [4.846, 9.975, 21.681], [8.345, 3.252, 23.07], [6.45, 3.206, 18.923], [8.346, 4.726, 21.684], [9.225, 7.183, 14.839], [8.164, 7.188, 19.292], [3.097, 1.959, 23.44], [3.1, 7.21, 23.449], [9.697, 2.692, 15.235], [6.596, 5.839, 21.975], [3.094, 0.764, 19.856], [10.007, 10.274, 17.682], [10.235, 3.351, 19.406], [4.844, 4.727, 21.685], [6.593, 7.211, 23.443], [6.595, 1.96, 23.438], [3.14, 6.075, 19.93], [0.983, 10.443, 13.867], [4.842, 7.252, 21.489], [3.301, 8.545, 19.233], [4.844, 2.001, 21.484], [10.092, 1.958, 23.443], [1.345, 9.976, 21.683], [3.095, 0.59, 21.969], [1.342, 7.254, 21.494], [4.679, 7.629, 17.044], [10.211, 8.558, 13.981], [8.347, 8.504, 23.075], [2.942, 0.113, 14.425], [3.094, 9.652, 23.496], [1.342, 2.003, 21.486], [4.844, 3.252, 23.07], [10.098, 9.651, 23.499], [10.093, 7.209, 23.452], [1.456, 7.364, 19.365], [10.095, 5.842, 21.978], [1.306, 2.223, 19.417], [1.344, 3.254, 23.072], [6.598, 0.588, 21.968], [3.094, 5.842, 21.977], [8.499, 2.302, 19.287], [4.011, 1.569, 17.608], [7.908, 4.812, 15.543], [6.55, 0.796, 19.858], [6.672, 4.521, 17.375], [4.912, 7.257, 19.243], [4.82, 2.039, 19.384], [6.595, 4.4, 23.498], [0.989, 9.002, 18.308], [5.617, 10.063, 17.598], [1.836, 6.056, 17.916], [6.6, 5.969, 19.857], [10.095, 4.399, 23.5], [2.88, 10.169, 18.041], [3.094, 4.4, 23.5], [4.489, 5.97, 16.069], [9.56, 1.244, 12.241], [2.853, 5.901, 15.334], [3.086, 4.838, 18.592], [7.702, 0.743, 14.342], [6.488, 8.485, 19.494], [2.878, 6.161, 12.519], [7.559, 6.438, 17.438], [5.012, 9.979, 14.776], [8.634, 8.975, 18.436], [5.924, 6.281, 15.123], [6.764, 9.799, 14.056], [1.242, 1.009, 17.781], [2.819, 9.682, 16.13], [9.825, 9.955, 15.644], [5.414, 9.021, 16.255], [7.663, 6.729, 15.579], [7.034, 10.024, 18.635], [3.724, 2.77, 16.339], [3.099, 1.917, 14.969], [1.626, 5.214, 16.379]]}, "structure_after_r2SCAN": {"cell_angstrom": [10.5, 10.5, 29.0], "elements": "O Si O O O O Si O O O Si O O Si O O Si Si Si O O Si O O O Si Si O Si O O O Si O O Si Si O O Si O Si O Si O O O O Si Si O O Si O O Si O O Si O O O O O O O Si O O O Si O O O Hf O O O O O Hf O O Hf O O Hf O O O Hf O O O Hf O O O Hf O Hf O O O O O O O O O O O Hf O O Hf Hf Hf O O Hf O O Hf Hf Hf Hf Hf Hf Hf O O O Hf Hf Hf O O O O O O Hf O Ti O O Al O O O O O O O Ti O O O Al Al Al Al O Al", "tags": "010010001011001101110100101100110100100110001000000100100001011101101111112212221112112212212112212111222112122222112122222121222111111121111212111111111111111111111", "positions_angstrom": [[7.891, 5.193, 6.639], [9.317, 1.969, 10.826], [6.822, 0.282, 8.368], [1.609, 0.13, 8.319], [1.904, 1.631, 10.589], [0.536, 1.276, 6.197], [8.693, 3.921, 7.303], [8.406, 7.182, 8.34], [8.196, 0.815, 17.758], [0.491, 7.145, 8.232], [8.929, 4.726, 10.371], [7.844, 1.825, 10.167], [2.058, 3.404, 5.689], [9.74, 7.282, 9.279], [9.856, 6.037, 10.337], [7.163, 9.151, 10.208], [4.563, 2.6, 8.577], [2.448, 7.641, 11.896], [3.664, 4.957, 11.792], [7.38, 4.928, 10.744], [5.439, 8.671, 8.072], [9.16, 3.986, 15.945], [3.94, 5.146, 5.55], [1.858, 6.798, 5.959], [3.376, 5.071, 10.179], [4.308, 0.776, 6.249], [6.286, 6.026, 11.142], [1.014, 7.911, 12.553], [6.03, 9.64, 9.222], [7.02, 7.79, 6.166], [5.967, 9.789, 12.332], [3.804, 0.885, 12.222], [7.302, 1.797, 8.635], [9.497, 8.448, 10.383], [4.41, 7.724, 5.804], [0.564, 7.515, 6.636], [8.118, 8.493, 11.305], [9.622, 7.086, 6.008], [4.414, 2.258, 5.5], [3.231, 2.15, 11.326], [10.422, 4.94, 16.001], [1.221, 1.483, 9.121], [6.127, 2.892, 8.675], [3.434, 6.524, 6.286], [5.244, 5.211, 12.086], [3.928, 3.719, 7.623], [5.436, 10.142, 5.891], [4.317, 1.161, 7.84], [8.194, 6.815, 6.76], [3.628, 3.622, 6.034], [8.135, 2.38, 7.351], [3.429, 8.922, 12.37], [0.884, 2.815, 6.618], [3.536, 6.479, 7.896], [10.173, 1.442, 9.538], [1.424, 10.497, 6.697], [8.848, 4.271, 8.863], [2.868, 0.084, 5.961], [5.616, 8.594, 6.455], [9.619, 3.537, 11.198], [0.703, 9.109, 6.378], [7.247, 7.185, 11.779], [3.132, 3.484, 12.236], [4.704, 10.013, 10.112], [10.112, 3.799, 6.53], [4.216, 2.479, 10.125], [3.754, 6.501, 9.494], [1.507, 2.741, 8.134], [5.334, 6.702, 9.967], [8.583, 9.112, 12.768], [4.523, 9.971, 11.709], [2.769, 7.58, 10.272], [4.669, 5.386, 17.89], [10.025, 0.747, 19.624], [10.037, 0.517, 21.809], [8.29, 9.901, 21.522], [2.488, 3.8, 16.916], [6.538, 9.579, 23.333], [8.288, 7.178, 21.33], [8.285, 1.928, 21.322], [9.622, 1.029, 14.157], [5.095, 3.84, 16.046], [6.931, 8.514, 15.37], [4.786, 8.432, 22.911], [10.025, 6.495, 19.571], [8.458, 3.515, 17.381], [1.286, 8.433, 22.914], [1.286, 4.655, 21.524], [3.081, 3.295, 19.39], [4.786, 9.902, 21.519], [8.286, 3.179, 22.908], [6.39, 3.142, 18.788], [8.287, 4.653, 21.522], [9.157, 7.148, 14.727], [8.109, 7.127, 19.142], [3.038, 1.886, 23.278], [3.041, 7.138, 23.287], [9.655, 2.664, 15.142], [6.537, 5.766, 21.813], [3.041, 0.698, 19.693], [9.949, 10.229, 17.601], [10.176, 3.274, 19.263], [4.784, 4.654, 21.523], [6.533, 7.138, 23.281], [6.536, 1.887, 23.276], [3.079, 6.003, 19.768], [0.941, 10.429, 13.799], [4.783, 7.179, 21.327], [3.232, 8.472, 19.09], [4.784, 1.928, 21.322], [10.033, 1.885, 23.281], [1.286, 9.903, 21.521], [3.036, 0.517, 21.807], [1.283, 7.181, 21.332], [4.599, 7.569, 16.892], [10.181, 8.527, 13.938], [8.288, 8.431, 22.913], [2.892, 0.076, 14.311], [3.035, 9.579, 23.334], [1.283, 1.93, 21.324], [4.785, 3.179, 22.908], [10.038, 9.578, 23.337], [10.034, 7.136, 23.29], [1.392, 7.286, 19.209], [10.036, 5.769, 21.816], [1.254, 2.169, 19.267], [1.285, 3.181, 22.91], [6.538, 0.516, 21.806], [3.035, 5.769, 21.815], [8.42, 2.245, 19.136], [3.963, 1.519, 17.449], [7.842, 4.778, 15.41], [6.5, 0.73, 19.702], [6.6, 4.485, 17.269], [4.848, 7.199, 19.096], [4.769, 1.966, 19.226], [6.536, 4.327, 23.336], [0.93, 8.931, 18.161], [5.514, 9.988, 17.504], [1.784, 6.0, 17.749], [6.548, 5.886, 19.674], [10.036, 4.326, 23.338], [2.807, 10.094, 17.907], [3.034, 4.327, 23.338], [4.426, 5.927, 15.909], [9.532, 1.199, 12.19], [2.788, 5.872, 15.168], [3.028, 4.78, 18.427], [7.642, 0.758, 14.328], [6.433, 8.414, 19.365], [2.908, 6.202, 12.477], [7.484, 6.409, 17.286], [4.973, 9.969, 14.672], [8.574, 8.921, 18.319], [5.852, 6.252, 14.951], [6.74, 9.799, 14.01], [1.189, 0.952, 17.633], [2.799, 9.605, 15.994], [9.771, 9.9, 15.55], [5.318, 8.979, 16.138], [7.584, 6.685, 15.444], [6.968, 9.95, 18.494], [3.702, 2.72, 16.187], [3.058, 1.883, 14.822], [1.576, 5.162, 16.213]]}, "run_times": ["melt and quench of 2 cells with the learned potential PET-MAD, 64 runs (165 atoms): 2,324 to 6,083 s each on 4 vCPUs (AMD EPYC, Intel Xeon).", "r²SCAN relaxation, 128 runs (165 atoms): 109 to 715 s each on 16 vCPUs (AMD EPYC, Intel Xeon).", "HSE06 single point, 4 runs (165 atoms): 461 to 932 s each on 16 vCPUs (AMD EPYC, Intel Xeon)."]}